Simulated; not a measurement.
{"formula": "GdN", "space_group": "Fm-3m", "property": "relaxed structure and ground state", "method": {"name": "PBE0", "program": "dft", "in_general": "The crystal is relaxed with density functional theory in a plane-wave PAW code, using PBE0, a hybrid functional with a quarter of exact exchange, with spin. DFT starts from a learned potential's guess (PET-MAD or PET-OMat) where that lies near the starting structure, and from the starting structure too where the guess goes far. A few collinear magnetic orders are tried wherever a moment survives, and the relaxation keeps the starting symmetry unless such an order lowers it. All this is at 0 K, for perfectly ordered crystals, without zero-point energy, spin–orbit coupling, a Hubbard U or long-range dispersion forces. Here r²SCAN relaxes each crystal first and searches its magnetic orders. PBE0 then relaxes it again on a coarser k-mesh, and its energy is corrected to the usual mesh by the change that r²SCAN shows between the two. In HSE06, where we tested it, that leaves an error of about 2 meV per atom in an insulator, and up to 20 in a metal. Where both functionals give a crystal no moments and a gap of over 0.15 eV, and r²SCAN shows that the coarser mesh displaces its structure, that is corrected in the same way."}, "structure": {"cell": {"a": 4.979}, "sites": [["Gd", "4a", 0, 0, 0], ["N", "4b", 0.5, 0.5, 0.5]], "relaxed_in": "PBE0", "starting_structure": "a measured one from the Crystallography Open Database", "before_relaxation": {"space_group": "Fm-3m", "cell": {"a": 4.999}, "sites": [["Gd", "4a", 0, 0, 0], ["N", "4b", 0.5, 0.5, 0.5]]}}, "values": {"volume_Å3_per_atom": 15.42, "density_g_per_cm3": 9.22, "formation_energy_eV_per_atom": -1.613, "band_gap_eV": 0.58, "least_direct_gap_eV": 1.05, "magnetic_order": "ferromagnetic", "net_spin_moment_μB_per_formula_unit": 7.0, "largest_atomic_spin_moment_μB": 6.94}, "measured": ["Measured at an unlisted temperature: a = 4.999 Å (Wyckoff, Crystal Structures, volume 1, 1963; COD 9008638). The relaxed volume is 1.2% smaller."], "notes_on_the_results": {"notes": ["Relaxed GdN: space group Fm-3m, 2 atoms in the primitive cell, 15.42 Å³ per atom, 9.22 g/cm³", "Neighbours: Gd has 6 N at 2.49 Å and 12 Gd at 3.52 Å [GdN₆ octahedron]. N has 6 Gd at 2.49 Å.", "Formation energy: −1.613 eV per atom, from ferromagnetic hcp Gd (space group P6_3/mmc) and N₂ molecules.", "Magnetism: ferromagnetic, with a net moment of 7.00 μB per formula unit (μ₀M = 2.644 T). The pairs that N bridges at over 140° are Gd–N–Gd at 4.98 Å (180°). The moments within atomic spheres, whose radii are about 0.4 of each atom's shortest bond and so grow with it, are Gd 6.94, N −0.12 μB. r²SCAN searched the magnetic orders from six collinear starts, and its best with opposed spins was then relaxed in PBE0 too. In PBE0 that lies 8.4 meV per Gd above parallel spins. r²SCAN ranked the orders without a gap, which changes the couplings, so an order that wasn't tried in PBE0 may lie lower. In r²SCAN itself, the best order with opposed spins lies 10.4 meV per Gd above parallel spins.", "r²SCAN had relaxed the crystal to 15.38 Å³ per atom.", "Band gap (PBE0): 0.58 eV, indirect, from Γ to X. Both edges belong to the majority spin. The least direct gap within one spin is 1.05 eV, at X. On this structure r²SCAN has no gap."]}, "run_times": {"this_calculation": ["r²SCAN single point, 10 runs (spin-polarised): from 2 s (2 atoms, 7×7×7 k-mesh) to 19 s (8 atoms, 432 k-points, light settings) on 4 vCPUs (AMD EPYC), summing to 1.7 min.", "r²SCAN single point, 2 runs (spin-polarised): 22 s (8 atoms, 2,048 k-points) and 27 s (4 atoms, 4,000 k-points) on 16 vCPUs (AMD EPYC).", "r²SCAN relaxation, 3 runs (2 atoms, spin-polarised): from 15 s (19×19×19 k-mesh, 2 steps) to 27 s (8,192 k-points, 4 steps) on 4 vCPUs (AMD EPYC), summing to 58 s.", "r²SCAN relaxation, 2 runs (spin-polarised, 5 steps): 44 s (4 atoms, 4,096 k-points) and 1.9 min (8 atoms, 2,048 k-points) on 16 vCPUs (AMD EPYC).", "r²SCAN+U single point, 12 runs (spin-polarised): from 2 s (2 atoms, 7×7×7 k-mesh) to 24 s (8 atoms, 432 k-points, light settings) on 4 vCPUs (AMD EPYC), summing to 1.8 min.", "r²SCAN+U single point, 2 runs (spin-polarised): 20 s (4 atoms, 4,096 k-points) and 22 s (8 atoms, 2,048 k-points) on 16 vCPUs (AMD EPYC).", "r²SCAN+U search for the lowest filling of the orbitals, 2 runs (2 atoms, 4×4×4 k-mesh, spin-polarised, light settings): 1 to 2 s each on 4 vCPUs (AMD EPYC).", "PBE0 single point, 6 runs (spin-polarised): from 11 s (2 atoms, 8×8×8 k-mesh) to 2.9 min (4 atoms, 864 k-points) on 16 vCPUs, summing to 8.3 min.", "PBEsol+U single point, 6 runs (spin-polarised): from 1 s (2 atoms, 4×4×4 k-mesh) to 3 s (4 atoms, 32 k-points) on 4 vCPUs (AMD EPYC), summing to 10 s.", "PBEsol+U search for the lowest filling of the orbitals, 3 runs (spin-polarised, light settings): from 1 s (2 atoms, 4×4×4 k-mesh) to 2 s (4 atoms, 32 k-points) on 4 vCPUs (AMD EPYC), summing to 4 s.", "PBE0 relaxation, 2 runs (spin-polarised, 4 steps): 5.2 min (2 atoms, 12×12×12 k-mesh) and 12 min (4 atoms, 864 k-points) on 16 vCPUs (AMD EPYC).", "r²SCAN single point with band energies, 5 runs (2 atoms, 19×19×19 k-mesh, spin-polarised): from 8 s (bands at 8 k-points) to 13 s (bands at 693 k-points) on 4 vCPUs (AMD EPYC), summing to 50 s.", "PBE0 single point with band energies, 2 runs (2 atoms, 8×8×8 k-mesh, bands at 2 k-points, spin-polarised): 16 to 21 s each on 16 vCPUs.", "Together these used 8.5 vCPU-hours."]}}